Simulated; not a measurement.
{"formula": "LaFe6Ga6", "space_group": "Immm", "property": "Bader charges", "method": {"name": "r²SCAN, with Bader's analysis of the density", "program": "our DFT code", "known_error": "In our tests on over 100 crystals, our DFT code's and VASP's mean charges of an element differed by 0.01 e in the median, and by about 0.3 e at most, in perchlorates, where our DFT code's match a calculation with all the electrons."}, "notes": ["Sites are numbered by element in the order of the structure's list, and are given only where an element's atoms differ by 0.05 e or more.", "A Bader charge is not an oxidation state: in a salt it's usually smaller, and in an alloy it also counts how the atoms share the space.", "Our own script averages the atoms' charges, and gives any maximum of the density on a bond between two like atoms of a non-metal or metalloid to those atoms.", "Electrons between the atoms, as in an electride, count as an atom's unless the density has a maximum there.", "The remaining notes are on the crystal's structure and ground state.", "r²SCAN puts the magnetic metals Cr, Fe and Co too low in energy beside many of their compounds, so one that has been made can seem unstable, most of all where that element is among its competing phases.", "r²SCAN can give a metal moments that are too large, or that the real one lacks, and can choose the wrong order."], "structure": {"cell": {"a": 5.032, "b": 8.749, "c": 8.765}, "sites": [["La", "2a", 0, 0, 0], ["Fe", "4h", 0, 0.2582, 0.5], ["Fe", "8k", 0.25, 0.25, 0.25], ["Ga", "4g", 0, 0.338, 0], ["Ga", "4i", 0, 0, 0.3503], ["Ga", "4j", 0.5, 0, 0.2024]], "relaxed_in": "r²SCAN", "starting_structure": "a calculated one from the Alexandria database"}, "values": {"mean_charges_e": {"La": 1.33, "Fe": -0.05, "Ga": -0.17}, "charges_of_unlike_sites_e": {"Ga1": -0.16, "Ga2": -0.1, "Ga3": -0.26}, "mean_basin_volumes_Å3": {"La": 19.6, "Fe": 13.1, "Ga": 15.8}}, "ground_state": {"method": "r²SCAN", "program": "our DFT code", "energy_above_hull_meV_per_atom": 77, "magnetic_order": "ferromagnetic"}, "run_times": {"this_property": ["Our DFT code, r²SCAN single point with Bader charges (13 atoms, 576 k-points, spin-polarised): 57 s on 16 vCPUs (AMD EPYC)."]}}